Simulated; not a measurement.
{"formula": "KNa3Pa2Se6", "space_group": "C2/m", "property": "relaxed structure and formation energy", "method": {"name": "r²SCAN+rVV10", "program": "dft", "known_error": "On compounds of Pa to Cm in our tests, with or without rVV10, it missed over 50 measured formation enthalpies by 0.07 to 0.08 eV per atom and 147 volumes by 2.2% on average. Its competing phases and elements may have used any of our builds. Put on one zero, their energies agreed within 0.13 meV per atom in nine of ten, but about one magnetic run in fifty ended in another state."}, "notes": ["A learned potential took the relaxation's first steps, and DFT finished it. No distortion of lower symmetry was looked for, except any that an order of spins or orbitals brings, so the crystal may be unstable against one.", "The values with spin–orbit coupling rest on a further run, with no atom moved and the spins started along c. All the others leave it out. With Pa to Cm we haven't tested the coupling's effect on the formation energy against measurement, and it can differ much between functionals and between programs.", "The hull is built from a list of measured and predicted phases of these elements, in the same method. Most of those were relaxed by a learned potential and then loosely by DFT, which in a few left the potential's cell as it was.", "In our tests the cohesive energies of Th to Cm missed by up to 1 eV per atom.", "A label such as Na1 counts that element's sites, in the structure's order.", "The formation energy is relative to bcc K, bcc Na, tetragonal Pa and trigonal Se.", "Our list of phases has no other structure of this formula, so none was compared.", "Few compounds of Pa have been made, so a missing competing phase is likelier than usual.", "A partly filled 5f shell has several states in r²SCAN, and a calculation can end in one that is up to 0.1 eV per atom above the lowest, with another gap and another ranking of the magnetic orders.", "The moments on protactinium are the spins alone, without the orbital moment, which opposes the spin and is usually as large or larger. The real moments on protactinium, and their order, may be quite different, or they may vanish.", "Protactinium has no stable isotope, so this crystal is radioactive.", "Its gap is called direct or indirect in the zone of the magnetic cell, which is twice as large as the crystal's primitive cell and folds its bands. r²SCAN puts the filled 5f levels of protactinium too high and the empty ones too low, so the real gap may be much wider than r²SCAN's.", "With spin–orbit coupling a gap in r²SCAN+rVV10 is usually too narrow, so it needn't be nearer the real one than the gap without.", "r²SCAN+rVV10 can choose the wrong magnetic order, or give one to a crystal that really has none."], "caution": "Some of these results are doubtful; see the notes after them.", "values": {"formation_energy_eV_per_atom": -1.541, "energy_above_hull_meV_per_atom": 60, "cohesive_energy_eV_per_atom": 4.4, "band_gap_eV": 0.7, "gap_is_direct": false, "least_direct_gap_eV": 0.71, "density_g_per_cm3": 5.26, "volume_Å3_per_atom": 27.48, "magnetic_order": "antiferromagnetic", "kind_of_order_is_decided_in_this_method": true, "net_moment_μB_per_formula_unit": 0.0, "formation_energy_with_spin_orbit_eV_per_atom": -1.539, "band_gap_with_spin_orbit_eV": 0.54, "dimensions_of_bonding": 3, "is_polar": false, "nearest_neighbours_Å": {"Pa–Se": 2.71, "Na–Se": 2.92, "K–Se": 3.16}, "neighbours": {"K": "6 Se (4 at 3.16 and 2 at 3.20 Å) [KSe₆ octahedron, angles 82 to 98°]", "Na1": "6 Se (4 at 2.92 and 2 at 3.09 Å) [NaSe₆ octahedron, angles 86 to 94°]", "Na2": "6 Se at 2.98 to 3.20 Å [NaSe₆ octahedron, angles 83 to 101°]", "Pa": "6 Se at 2.71 to 2.97 Å [PaSe₆ octahedron, angles 83 to 97°]", "Se1": "3 Pa (2 at 2.95 and 1 at 2.97 Å) and 3 Na (1 at 3.09 and 2 at 3.18 Å)", "Se2": "2 Pa at 2.88 Å, 3 Na (1 at 2.98 and 2 at 3.20 Å) and 1 K at 3.20 Å", "Se3": "1 Pa at 2.71 Å, 3 Na (2 at 2.92 and 1 at 3.01 Å) and 2 K at 3.16 Å"}, "lowest_mixture_of_other_formulas": [{"formula": "Na2PaSe3", "space_group": "C2/m", "share_of_atoms": 0.75, "formation_energy_eV_per_atom": -1.581, "structure_is_from": "OQMD"}, {"formula": "K2PaSe3", "space_group": "C2/m", "share_of_atoms": 0.25, "formation_energy_eV_per_atom": -1.662, "structure_is_from": "Alexandria"}], "energy_above_that_mixture_meV_per_atom": 60}, "structure": {"cell": {"a": 18.273, "b": 4.257, "c": 8.649, "beta": 101.44}, "sites": [["K", "2a", 0, 0, 0], ["Na", "2c", 0, 0, 0.5], ["Na", "4i", 0.3439, 0, 0.1676], ["Pa", "4i", 0.3374, 0, 0.6709], ["Se", "4i", 0.1724, 0, 0.5685], ["Se", "4i", 0.1779, 0, 0.1135], ["Se", "4i", 0.4889, 0, 0.7258]], "relaxed_in": "r²SCAN+rVV10", "before_relaxation": {"source": "a calculated one from the Alexandria database", "space_group": "C2/m", "cell": {"a": 18.499, "b": 4.216, "c": 8.856, "beta": 102.2}, "sites": [["K", "2a", 0, 0, 0], ["Na", "2c", 0, 0, 0.5], ["Na", "4i", 0.343, 0, 0.1668], ["Pa", "4i", 0.3348, 0, 0.6652], ["Se", "4i", 0.1731, 0, 0.5676], ["Se", "4i", 0.1779, 0, 0.1195], ["Se", "4i", 0.4855, 0, 0.7237]]}}, "notes_on_the_results": {"notes": ["Through its 6 Se, Na1 shares edges with 6 Na and 4 Pa, and corners with 2 Pa. Through its 6 Se, Na2 shares edges with 6 Na and 4 Pa, and corners with 5 Pa. Through its 6 Se, Pa shares edges with 6 Na and 4 Pa, and corners with 6 Na. That count leaves out K.", "Spin–orbit coupling changes the gap by at most a third, and on average narrows the direct gaps by under a third of the least one, so the bands are taken not to be inverted by it. Its band edges weren't searched for again with spin–orbit coupling, so its gap with that may be too wide."]}, "run_times": {"relaxation_and_ground_state": ["The learned potential PET-MAD, first guess at the structure, which DFT may not use (12 atoms): 9 s on 4 vCPUs (Intel Xeon).", "r²SCAN+rVV10 single point (12 atoms, 36 k-points, spin-polarised): 39 s on 4 vCPUs (Intel Xeon).", "r²SCAN+rVV10 single point, 19 runs: from 8 s (12 atoms, 108 k-points, light settings) to 75 s (24 atoms, 60 k-points, spin-polarised, light settings) on 16 vCPUs (Intel Xeon), summing to 11 min.", "r²SCAN+rVV10 relaxation, 2 runs (spin-polarised, 6 steps): 70 s (12 atoms, 144 k-points) and 2.5 min (24 atoms, 36 k-points) on 16 vCPUs (Intel Xeon).", "r²SCAN+rVV10 single point with band energies, 4 runs (24 atoms, spin-polarised): from 58 s (18 k-points, bands at 14 k-points) to 2.7 min (72 k-points, bands at 151 k-points) on 16 vCPUs (Intel Xeon), summing to 7.6 min.", "r²SCAN+rVV10+SOC single point with band energies (24 atoms, 18 k-points, bands at 14 k-points): 2.8 min on 16 vCPUs (Intel Xeon).", "Together these used 6.9 vCPU-hours."]}}